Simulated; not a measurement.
{"formula": "C10H14Cu2I2N4Se2", "space_group": "P2_1/c", "property": "refractive index and optical absorption", "method": {"name": "r²SCAN+rVV10 by independent particles, moved to HSE06's gap, without excitons, local fields, phonons or spin–orbit coupling", "program": "dft", "known_error": "In our tests on 54 crystals with direct gaps over 1.2 eV, it missed the refractive index measured below the gap by 3% on average, while Abbe numbers were about a quarter too high, and absorption near the edge was often only half the measured."}, "notes": ["Local fields would lower the index and the absorption most for light polarised perpendicular to its layers. In our tests on four layered semiconductors, that index less the one within the layers was 0.2 to 0.6 too high, so a large birefringence may be half the real one, and a small one many times too small or of the wrong sign. If p, d or f levels of I form a band edge, spin–orbit coupling mixes them, which can brighten a weak or forbidden transition, though not one that parity forbids, and can shrink the spread between polarisations.", "The onsets share the error of HSE06's gap. In our tests on 80 compounds of Cu or Ag, HSE06 missed the measured gap by 0.35 eV on average, and was usually too narrow.", "Coordinates of k are in the reciprocal axes of the conventional cell.", "The remaining notes are on the crystal's structure and ground state.", "r²SCAN binds monovalent Cu in halides too weakly against divalent Cu and the metal, by 0.3 to 0.5 eV for each Cu atom in our tests against measurement. So it makes the real CuCl, CuBr and CuI unstable, and halides with less Cu too stable.", "r²SCAN+rVV10 puts Cu's and Ag's filled d levels too high, so such a compound's gap is typically 0.6 to 1.1 eV too narrow, and can close."], "caution": "Some of these results are doubtful; see the notes after them.", "values": {"refractive_index_at_long_wavelengths": 1.98, "electronic_permittivity": 3.93, "refractive_index_at_589_nm": 2.06, "refractive_index_at_589_nm_by_polarisation": {"at 33° from c": 1.95, "along b": 2.08, "at 46° from a": 2.13}, "birefringence_at_long_wavelengths": 0.166, "birefringence_at_589_nm": 0.186, "abbe_number": 17, "onset_of_direct_absorption_at_1_per_μm_eV": 3.56, "onset_above_band_gap_eV": 0.01, "onset_of_direct_absorption_at_10_per_μm_eV": 3.63, "direct_absorption_at_589_nm_per_μm": 0, "efficiency_of_an_ideal_solar_cell_0.5_μm_thick_by_direct_absorption_percent": 1.0}, "structure": {"cell": {"a": 9.788, "b": 10.547, "c": 7.909, "beta": 102.94}, "sites": [["Cu", "4e", 0.0642, 0.1213, 0.0348], ["C", "4e", 0.0485, 0.5316, 0.9493], ["C", "4e", 0.2384, 0.1262, 0.4576], ["C", "4e", 0.295, 0.5443, 0.1259], ["C", "4e", 0.4098, 0.0313, 0.6495], ["C", "4e", 0.4634, 0.2432, 0.5334], ["N", "4e", 0.1905, 0.0152, 0.5072], ["N", "4e", 0.3733, 0.1358, 0.5443], ["H", "4e", 0.0135, 0.5117, 0.8108], ["H", "4e", 0.0518, 0.634, 0.9702], ["H", "4e", 0.2768, 0.634, 0.182], ["H", "4e", 0.4188, 0.171, 0.0765], ["H", "4e", 0.4331, 0.7234, 0.8864], ["H", "4e", 0.4719, 0.243, 0.8996], ["H", "4e", 0.5136, 0.0214, 0.7307], ["Se", "4e", 0.1381, 0.2454, 0.3057], ["I", "4e", 0.209, 0.591, 0.5619]], "relaxed_in": "r²SCAN+rVV10", "starting_structure": "a measured one from the Crystallography Open Database"}, "ground_state": {"method": "r²SCAN+rVV10", "program": "dft", "energy_above_hull_meV_per_atom": 210, "magnetic_order": "none"}, "notes_on_the_results": {"notes": ["Every transition is moved up by 0.97 eV, which makes the least direct gap 3.56 eV, as in HSE06. That is also its band gap, to within 0.02 eV.", "The transition across r²SCAN+rVV10's least direct gap, at a point near k = (0.23, 0, 0.06), is weak: its Kane energy 2|p|²/m is 0.68 eV, as a mean over polarisations. That is summed over the 2 transitions within about 0.03 eV of the lowest. The first transition at that point whose mean Kane energy is 1 eV or more lies 0.62 eV higher. But absorption is strong just above that gap, so the transition across the least direct gap doesn't describe the edge.", "Some polarisation reaches 1 per μm at 3.56 eV, and at 3.70 eV all of them do, a spread of 0.14 eV. The first polarisation lies at 24° from c and the last at 11° from a, 90° apart.", "Up to 11 eV, the mean ε₂, smoothed by 0.1 eV, has 5 peaks, of which the lowest in energy and the most prominent are 1.9 at 3.8 eV, 2.1 at 4.4 eV, 4.5 at 7.0 eV and 4.6 at 7.8 eV.", "Spin–orbit coupling, which is left out, narrows the least direct gap by 0.08 eV, and may move the onsets by as much."]}, "run_times": {"this_property": ["HSE06 single point with band energies (68 atoms, 12 k-points, bands at 7 k-points): 49 s on 32 vCPUs (AMD EPYC).", "r²SCAN+rVV10 single point with independent-particle optics (68 atoms, 24 k-points, 359 bands, k·p interpolation between the k-points): 87 s on 16 vCPUs (AMD EPYC).", "r²SCAN+rVV10 single point with independent-particle optics (68 atoms, 24 k-points, 1 k-point for the optics, 100 empty bands): 45 s on 16 vCPUs (AMD EPYC).", "Together these used 61 vCPU-minutes."]}}